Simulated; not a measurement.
{"formula": "MgZnS2", "space_group": "P-4m2", "property": "large polarons", "method": {"name": "r²SCAN, by Fröhlich's model and Feynman's solution of it, from the band masses, the Born charges and the vibrations at Γ", "program": "dft", "known_error": "In our tests on six simple semiconductors and halides, the electrons' coupling lay within 20% of the value that follows from measurements in five (listed by Devreese, arXiv:cond-mat/0004497) and was half of it in CuCl (whose measured phonon we took from memory), and holes, edges of d or f bands and compounds of Pb, Bi or Po weren't tested."}, "notes": ["Masses are in electron masses, at the polar phonons' energy from each band edge, and α is the Fröhlich coupling. The model leaves out short-range forces, which can trap a carrier whatever its α.", "The remaining notes are on the crystal's structure and ground state.", "The gap in r²SCAN is typically 20 to 30% too narrow, by our tests."], "structure": {"cell": {"a": 3.901, "c": 5.545}, "sites": [["Mg", "1a", 0, 0, 0], ["Zn", "1c", 0.5, 0.5, 0.5], ["S", "2g", 0, 0.5, 0.2626]], "relaxed_in": "r²SCAN", "starting_structure": "a calculated one from the Materials Project"}, "values": {"electron_frohlich_coupling": 0.719, "electron_polaron_binding_meV": 34, "electron_polaron_mass_m_e": 0.27, "hole_frohlich_coupling": 1.58, "hole_polaron_binding_meV": 75, "hole_polaron_mass_m_e": 1.7, "mean_longitudinal_polar_phonon_meV": 47}, "ground_state": {"method": "r²SCAN", "program": "dft", "energy_above_hull_meV_per_atom": 31, "magnetic_order": "none"}, "notes_on_the_results": {"notes": ["ε∞ is 4.53 and ε₀ is 7.41, and 1/ε∞ − 1/ε₀, as a mean over directions, is 0.0857. The longitudinal polar modes that screen most lie between 37 and 52 meV.", "Electrons, at Γ: the conductivity mass is 0.24, and α uses ⟨√m⟩² = 0.24. Summed over the polar modes, α is 0.72, and with a mean phonon of 47 meV the length √(ħ/2mω) is 18.5 Å. The polaron is bound by 33.8 meV, and its mass is 0.27.", "Holes, at Γ: the conductivity mass is 1.2, and α uses ⟨√m⟩² = 1.1, over 3 bands. Summed over the polar modes, α is 1.58, and with a mean phonon of 47 meV the length √(ħ/2mω) is 8.4 Å. The polaron is bound by 75.1 meV, and its mass is 1.7. The bands' mixing, which is left out, would make the polaron heavier. By direction and band, the masses run from about 0.24 to 3.9 or more, so one mass stands for them only roughly."]}, "run_times": {"this_property": ["r²SCAN DFPT Γ-point phonons, permittivity and Born charges with their ground state (4 atoms, 96 k-points, further k-points of its own for the field's response): 24 s on 4 vCPUs (Intel Xeon 6975P-C).", "r²SCAN single point with band energies (4 atoms, 96 k-points, bands at 49 k-points): 5 s on 4 vCPUs (AMD EPYC).", "Together these used 1.9 vCPU-minutes."]}}